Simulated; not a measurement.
{"material": "amorphous SiO₂/largely crystalline HfO₂ with an oxide layer of Nb", "family": "dipole layers between amorphous silica and largely crystalline hafnia", "design": {"dopant": "Nb", "codopant": null, "share": 50}, "added_cations_1e14_per_cm2": {"Nb": 7.26}, "method": "Learned potentials made this structure. NEP89 quenched the two films, and PET-MAD relaxed them, and then, with every mass set to 25 u, melted the middle of the stack at 5000 K, held it at 3200 K for 4.5 ps, cooled it to 1400 K in 9 ps and then to 100 K, and relaxed it. r²SCAN at 500 eV (PAW, Γ point, dipole correction) then relaxed it for up to 12 steps, towards 0.12 eV/Å. Atoms tagged 0 stayed where the potentials put them, and those tagged 2 moved as one body. The undoped stacks' and crystalline oxides' values were calculated beforehand in the DFT code, with the same PAW files. A threshold shift is the vacuum step of a blank, which is the same stack with a layer of HfO₂, less this stack's.", "check_against_measurements": "This method missed its check: for six elements, differences between mean shifts were 0.32 V off, where 0.25 was allowed and predicting no change gives 0.44. That supports a large change's direction, and not its size. The other quantities are unchecked. No measured shift was compared for Nb.", "limits": "There is no silicon channel, gate metal or fixed charge, and the layer was put at the interface by hand. The potentials have no explicit long-range electrostatics. PET-MAD's energies favour large dipoles more than r²SCAN's do, so it probably exaggerates differences between layers. The slab's free faces can set its gap. The melt's height is fixed by an assumed volume for each oxide, which the added thickness mostly repeats.", "note": "This is one small glass. Its step scatters from glass to glass by 0.6 to 1.2 V, depending on the layer, so only the mean of many is a prediction. A state's shares are as the DFT code divides it among the atoms, and another division would give other shares.", "zero_of_the_shifts": "The blank only adds HfO₂ to HfO₂, which should shift nothing, yet its vacuum step lies 0.26 ± 0.05 V from that of the stack with no layer, for an unknown cause. So the zero of these shifts is unsure by about that much, and those from the blank were mostly more negative than the measured ones. This layer's mean shift is negative from the blank and positive from the stack with no layer, so the calculation doesn't show which way it moves a threshold.", "threshold_shift_of_all_cells_V": {"mean": -0.194, "standard_error": 0.054, "cells": 128, "mean_from_the_stack_with_no_layer": 0.071}, "r2SCAN": {"vacuum_step_hafnia_less_silica_eV": -1.51, "slab_gap_eV": 3.04, "highest_filled_state_shares": {"O": 0.95, "Si": 0.0, "Hf": 0.05, "Nb": 0.0}, "lowest_empty_state_shares": {"O": 0.32, "Si": 0.0, "Hf": 0.02, "Nb": 0.65}, "threshold_shift_V": -0.875, "largest_force_left_eV_per_angstrom": 0.083, "dopants": {"Nb": {"effective_coordination_number": 4.7, "oxygen_bond_angstrom": 1.929, "share_of_its_oxygens_on_Si": 0.19, "share_of_its_oxygens_on_Hf": 0.55}}, "Si_O_Si_bridges": 44, "oxygens_on_one_Si": 8, "O_O_bonds": 0}, "structure_from_the_learned_potentials": {"cell_angstrom": [10.5, 10.5, 30.0], "elements": "O Si Si Si O O O Si O O O Si Si O Si O Si Si Si O Si O O Si O O O Si Si O O O O O Si O O Si O O Si O O O O Si O O Si O O O O Si O Si O O O Si Si O O Si O O O O O O O O Hf O O Hf O O O O Hf O O Hf Hf O Hf O O O Hf O Hf O O O O O Hf O Hf O O O Hf O O Hf O O Hf Hf O O Hf O O O O Hf Hf O O O O Hf O Hf O O Hf O O O Hf O O O Hf O Hf O O Hf O Nb Nb O Nb Nb O O O O O O O Nb Nb Nb O O O O O Nb O O O O O O", "tags": "1110001111100100011011100101100111000101100000110010101100000111001000012121221112122112221111122121211122121111212222112211112222121122222211211111111111111111111111111111", "positions_angstrom": [[3.309, 3.141, 12.305], [4.114, 4.194, 11.415], [6.326, 7.486, 9.237], [1.159, 3.825, 6.049], [6.919, 7.622, 6.065], [6.469, 1.469, 6.286], [10.039, 4.221, 10.003], [8.88, 3.638, 10.992], [3.074, 3.372, 14.836], [7.631, 0.262, 11.128], [3.89, 10.392, 11.335], [8.874, 3.632, 6.374], [10.361, 4.846, 8.55], [2.126, 0.357, 18.733], [3.841, 4.795, 5.853], [1.033, 4.197, 7.636], [7.846, 0.888, 6.963], [7.178, 1.251, 9.92], [4.705, 10.125, 9.946], [4.77, 3.497, 5.454], [6.673, 5.496, 11.65], [0.281, 0.769, 10.734], [1.821, 9.278, 10.492], [8.081, 8.376, 6.948], [1.217, 0.791, 8.286], [8.173, 4.865, 11.84], [1.856, 8.238, 7.466], [4.464, 2.785, 15.567], [0.839, 10.257, 9.574], [8.982, 2.022, 6.668], [10.392, 9.069, 8.918], [5.72, 4.182, 11.568], [5.525, 8.704, 9.975], [5.934, 6.491, 12.722], [2.26, 1.358, 7.183], [3.602, 4.779, 7.452], [3.718, 9.927, 8.676], [0.079, 1.386, 12.237], [2.317, 4.683, 5.26], [7.761, 2.746, 10.197], [2.156, 3.212, 13.442], [7.567, 8.204, 8.508], [1.594, 2.268, 6.034], [10.159, 4.002, 5.423], [4.715, 6.122, 5.531], [6.066, 3.047, 6.337], [3.583, 5.649, 11.83], [5.574, 0.997, 9.801], [0.318, 7.854, 7.942], [0.245, 6.421, 8.716], [1.798, 9.509, 13.147], [8.157, 9.908, 6.407], [1.064, 4.383, 13.545], [4.162, 3.597, 8.394], [9.662, 2.708, 12.041], [4.3, 6.712, 12.816], [7.372, 3.883, 5.812], [3.384, 2.216, 7.995], [7.768, 0.681, 8.549], [3.17, 9.232, 7.3], [5.41, 7.195, 6.541], [3.802, 3.931, 9.883], [6.777, 6.371, 10.297], [2.758, 9.318, 11.835], [5.585, 6.609, 8.056], [2.811, 0.039, 6.406], [1.369, 1.81, 13.127], [9.612, 7.793, 6.821], [8.996, 4.578, 7.697], [4.389, 8.449, 6.609], [5.712, 3.369, 7.909], [3.71, 8.082, 12.243], [4.206, 10.499, 24.311], [6.847, 7.052, 18.884], [5.678, 10.5, 22.926], [2.038, 3.999, 17.137], [2.913, 8.756, 24.683], [8.198, 6.998, 22.732], [4.769, 10.09, 20.097], [4.709, 7.497, 20.351], [10.147, 5.234, 14.71], [8.202, 3.499, 22.733], [5.893, 3.457, 15.584], [4.206, 3.499, 24.314], [6.79, 5.252, 23.218], [4.843, 0.304, 17.548], [8.38, 10.487, 20.66], [5.673, 7.0, 22.924], [0.107, 1.749, 24.734], [0.106, 8.75, 24.736], [2.926, 0.152, 20.649], [6.463, 3.081, 18.548], [7.682, 3.08, 16.519], [1.494, 3.449, 18.998], [1.854, 5.271, 21.13], [2.953, 0.0, 22.725], [5.354, 8.748, 24.739], [4.112, 2.008, 20.147], [9.458, 3.499, 24.314], [1.764, 1.752, 21.096], [1.54, 5.254, 23.212], [9.516, 8.734, 20.557], [2.158, 10.275, 15.826], [3.419, 5.481, 17.019], [1.543, 1.751, 23.211], [0.422, 7.002, 22.921], [7.262, 10.264, 18.884], [6.793, 1.749, 23.219], [3.812, 2.731, 17.089], [9.683, 1.402, 20.328], [2.812, 6.93, 20.513], [8.137, 7.064, 20.659], [5.678, 3.5, 22.927], [6.985, 8.742, 21.047], [1.542, 8.752, 23.209], [0.427, 0.001, 22.92], [0.105, 5.251, 24.736], [5.351, 5.251, 24.74], [2.039, 8.816, 21.01], [2.806, 3.536, 20.578], [9.456, 7.0, 24.314], [8.204, 10.493, 22.733], [6.982, 5.322, 20.919], [9.679, 0.364, 13.13], [9.058, 8.049, 17.431], [5.815, 1.345, 19.317], [2.951, 3.502, 22.73], [9.461, 10.497, 24.313], [8.164, 5.252, 24.687], [8.167, 1.752, 24.688], [0.256, 1.583, 18.726], [2.911, 5.256, 24.683], [6.87, 1.412, 20.996], [4.489, 8.897, 15.346], [6.792, 8.75, 23.217], [2.946, 7.009, 22.728], [0.426, 3.502, 22.921], [2.914, 1.752, 24.682], [4.203, 7.002, 24.312], [5.355, 1.749, 24.74], [10.476, 8.012, 18.916], [1.394, 2.052, 16.872], [8.164, 8.749, 24.69], [6.12, 4.978, 19.196], [4.492, 1.202, 15.163], [5.558, 8.6, 19.153], [5.714, 10.162, 15.594], [9.875, 9.775, 15.603], [2.937, 0.804, 17.029], [8.677, 10.178, 17.0], [8.452, 6.406, 15.194], [3.83, 6.446, 14.333], [7.368, 0.954, 16.108], [4.194, 4.868, 19.783], [8.931, 3.738, 15.215], [0.62, 5.072, 16.355], [7.15, 2.105, 13.285], [7.582, 6.84, 16.702], [0.948, 8.839, 14.753], [7.751, 0.535, 12.993], [9.128, 1.797, 17.547], [7.549, 5.047, 17.47], [7.0, 9.01, 16.613], [2.033, 7.813, 15.91], [5.794, 6.693, 16.191], [3.849, 7.053, 16.139], [10.143, 10.108, 18.322], [4.383, 8.121, 17.843], [9.566, 6.393, 19.532], [0.174, 7.31, 14.162], [6.605, 9.851, 13.934], [1.767, 7.201, 18.89]]}, "structure_after_r2SCAN": {"cell_angstrom": [10.5, 10.5, 30.0], "elements": "O Si Si Si O O O Si O O O Si Si O Si O Si Si Si O Si O O Si O O O Si Si O O O O O Si O O Si O O Si O O O O Si O O Si O O O O Si O Si O O O Si Si O O Si O O O O O O O O Hf O O Hf O O O O Hf O O Hf Hf O Hf O O O Hf O Hf O O O O O Hf O Hf O O O Hf O O Hf O O Hf Hf O O Hf O O O O Hf Hf O O O O Hf O Hf O O Hf O O O Hf O O O Hf O Hf O O Hf O Nb Nb O Nb Nb O O O O O O O Nb Nb Nb O O O O O Nb O O O O O O", "tags": "1110001111100100011011100101100111000101100000110010101100000111001000012121221112122112221111122121211122121111212222112211112222121122222211211111111111111111111111111111", "positions_angstrom": [[3.46, 3.082, 12.342], [4.188, 4.144, 11.403], [6.335, 7.473, 9.236], [1.159, 3.825, 6.049], [6.919, 7.622, 6.065], [6.469, 1.469, 6.286], [10.068, 4.198, 9.997], [8.924, 3.607, 10.994], [3.097, 3.153, 14.854], [7.697, 0.217, 11.131], [3.878, 10.337, 11.344], [8.874, 3.632, 6.374], [10.361, 4.846, 8.55], [2.173, 0.002, 18.629], [3.841, 4.795, 5.853], [1.033, 4.197, 7.636], [7.846, 0.888, 6.963], [7.205, 1.214, 9.943], [4.704, 10.099, 9.954], [4.77, 3.497, 5.454], [6.729, 5.477, 11.629], [0.272, 0.736, 10.728], [1.826, 9.244, 10.467], [8.081, 8.376, 6.948], [1.217, 0.791, 8.286], [8.226, 4.845, 11.834], [1.856, 8.238, 7.466], [4.493, 2.511, 15.538], [0.845, 10.246, 9.566], [8.982, 2.022, 6.668], [10.392, 9.069, 8.918], [5.792, 4.155, 11.526], [5.517, 8.674, 9.974], [5.975, 6.456, 12.708], [2.26, 1.358, 7.183], [3.602, 4.779, 7.452], [3.718, 9.927, 8.676], [0.094, 1.344, 12.233], [2.317, 4.683, 5.26], [7.802, 2.706, 10.22], [2.25, 3.075, 13.41], [7.567, 8.204, 8.508], [1.594, 2.268, 6.034], [10.159, 4.002, 5.423], [4.715, 6.122, 5.531], [6.066, 3.047, 6.337], [3.647, 5.61, 11.752], [5.597, 0.962, 9.85], [0.318, 7.854, 7.942], [0.245, 6.421, 8.716], [1.755, 9.331, 13.102], [8.157, 9.908, 6.407], [1.173, 4.252, 13.486], [4.162, 3.597, 8.394], [9.721, 2.702, 12.057], [4.337, 6.644, 12.782], [7.372, 3.883, 5.812], [3.384, 2.216, 7.995], [7.768, 0.681, 8.549], [3.17, 9.232, 7.3], [5.41, 7.195, 6.541], [3.811, 3.868, 9.892], [6.823, 6.361, 10.282], [2.76, 9.233, 11.812], [5.585, 6.609, 8.056], [2.811, 0.039, 6.406], [1.457, 1.696, 13.04], [9.612, 7.793, 6.821], [8.996, 4.578, 7.697], [4.389, 8.449, 6.609], [5.712, 3.369, 7.909], [3.743, 8.027, 12.247], [4.199, 10.057, 24.215], [6.893, 6.646, 18.798], [5.672, 10.058, 22.83], [2.086, 3.706, 17.084], [2.907, 8.314, 24.587], [8.192, 6.556, 22.636], [4.769, 9.672, 20.003], [4.704, 6.994, 20.289], [10.192, 4.963, 14.65], [8.195, 3.057, 22.637], [5.937, 3.146, 15.561], [4.199, 3.058, 24.218], [6.783, 4.81, 23.121], [4.89, 0.041, 17.44], [8.395, 10.096, 20.564], [5.666, 6.558, 22.828], [0.1, 1.307, 24.638], [0.1, 8.309, 24.64], [2.92, -0.265, 20.548], [6.51, 2.684, 18.48], [7.757, 2.752, 16.437], [1.509, 3.065, 18.921], [1.845, 4.836, 21.037], [2.946, -0.442, 22.629], [5.347, 8.306, 24.643], [4.118, 1.565, 20.095], [9.451, 3.057, 24.218], [1.746, 1.319, 20.985], [1.533, 4.812, 23.116], [9.5, 8.329, 20.453], [2.179, 9.96, 15.745], [3.483, 5.177, 16.955], [1.536, 1.309, 23.114], [0.415, 6.561, 22.825], [7.3, 9.907, 18.784], [6.786, 1.308, 23.123], [3.854, 2.443, 17.066], [9.677, 1.019, 20.243], [2.782, 6.492, 20.426], [8.178, 6.628, 20.558], [5.671, 3.058, 22.831], [6.966, 8.296, 20.937], [1.536, 8.31, 23.113], [0.42, -0.441, 22.824], [0.098, 4.809, 24.64], [5.345, 4.809, 24.644], [2.009, 8.386, 20.896], [2.82, 3.108, 20.495], [9.449, 6.558, 24.217], [8.197, 10.052, 22.637], [6.987, 4.904, 20.805], [9.695, 0.352, 13.152], [9.063, 7.733, 17.368], [5.823, 0.956, 19.224], [2.944, 3.06, 22.633], [9.454, 10.055, 24.217], [8.158, 4.81, 24.591], [8.16, 1.31, 24.592], [0.285, 1.228, 18.673], [2.904, 4.814, 24.587], [6.868, 0.978, 20.917], [4.523, 8.614, 15.31], [6.785, 8.308, 23.121], [2.94, 6.567, 22.631], [0.419, 3.06, 22.825], [2.908, 1.311, 24.586], [4.196, 6.56, 24.216], [5.348, 1.308, 24.643], [10.506, 7.641, 18.821], [1.443, 1.747, 16.773], [8.158, 8.307, 24.594], [6.132, 4.569, 19.08], [4.46, 0.938, 15.098], [5.589, 8.153, 19.19], [5.738, 9.893, 15.523], [9.902, 9.468, 15.508], [2.961, 0.517, 16.93], [8.71, 9.84, 16.92], [8.486, 6.101, 15.115], [3.843, 6.26, 14.268], [7.455, 0.639, 15.952], [4.198, 4.406, 19.673], [9.011, 3.428, 15.154], [0.669, 4.775, 16.289], [7.132, 2.01, 13.255], [7.583, 6.506, 16.612], [0.984, 8.574, 14.701], [7.761, 0.444, 13.006], [9.173, 1.452, 17.475], [7.574, 4.685, 17.377], [7.064, 8.71, 16.444], [2.046, 7.523, 15.91], [5.825, 6.392, 16.093], [3.842, 6.784, 16.101], [10.192, 9.754, 18.247], [4.455, 7.794, 17.794], [9.619, 5.999, 19.427], [0.234, 7.039, 14.116], [6.524, 9.728, 13.798], [1.785, 6.776, 18.782]]}, "run_times": ["melt and quench of 2 cells with the learned potential PET-MAD, 64 runs (172 atoms): 2,460 to 5,323 s each on 4 vCPUs (AMD EPYC, Intel Xeon).", "r²SCAN relaxation, 128 runs (172 atoms): 103 to 619 s each on 16 vCPUs (AMD EPYC, Intel Xeon).", "HSE06 single point, 4 runs (172 atoms): 422 to 573 s each on 16 vCPUs (AMD EPYC)."]}